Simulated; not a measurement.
{"formula": "Pt3Zn2Ga", "space_group": "P-3m1", "property": "relaxed structure and formation energy", "method": {"name": "r²SCAN", "program": "our DFT code", "known_error": "On alloys and other crystals with few anions or none in our tests, it missed measured formation enthalpies by 0.05 eV per atom and volumes by 1.5% on average. Its competing phases and elements may have used any of our builds. Put on one zero, their energies agreed within 0.13 meV per atom in nine of ten, but about one magnetic run in fifty ended in another state."}, "notes": ["A learned potential took the relaxation's first steps, and DFT finished it. No distortion of lower symmetry was looked for, except any that an order of spins or orbitals brings, so the crystal may be unstable against one.", "The values with spin–orbit coupling rest on a further run, with no atom moved. All the others leave it out. In our tests on six compounds, our DFT code and VASP differed by 0.01 eV per atom on average in the coupling's effect on the formation energy.", "The hull is built from a list of measured and predicted phases of these elements, in the same method. Most of those were relaxed by a learned potential and then loosely by DFT, which in a few left the potential's cell as it was.", "In our tests the cohesive energies of 22 transition metals missed by 0.4 eV per atom on average, and a compound carries its elements' errors in proportion.", "The states at the Fermi level are averaged over about 0.1 eV.", "A label such as Pt1 counts that element's sites, in the structure's order.", "The formation energy is relative to fcc Pt, hcp Zn and α-Ga."], "structure": {"cell": {"a": 4.329, "c": 5.307}, "sites": [["Pt", "1a", 0, 0, 0], ["Pt", "2d", "1/3", "2/3", 0.3449], ["Zn", "2d", "1/3", "2/3", 0.8459], ["Ga", "1b", 0, 0, 0.5]], "relaxed_in": "r²SCAN", "before_relaxation": {"source": "a calculated one from the Alexandria database", "space_group": "P-3m1", "cell": {"a": 4.373, "c": 5.364}, "sites": [["Pt", "1a", 0, 0, 0], ["Pt", "2d", "1/3", "2/3", 0.3449], ["Zn", "2d", "1/3", "2/3", 0.8463], ["Ga", "1b", 0, 0, 0.5]]}}, "values": {"formation_energy_eV_per_atom": -0.572, "energy_above_hull_meV_per_atom": 86, "cohesive_energy_eV_per_atom": 4.38, "band_gap_eV": 0.0, "states_at_fermi_level_per_eV_per_atom": 0.42, "unenhanced_sommerfeld_coefficient_mJ_per_K2_per_mol_of_atoms": 0.98, "density_g_per_cm3": 15.15, "volume_Å3_per_atom": 14.36, "magnetic_order": "none", "formation_energy_with_spin_orbit_eV_per_atom": -0.534, "band_gap_with_spin_orbit_eV": 0.0, "states_at_fermi_level_with_spin_orbit_per_eV_per_atom": 0.43, "dimensions_of_bonding": 3, "is_polar": false, "nearest_neighbours_Å": {"Pt–Ga": 2.63, "Pt–Zn": 2.63}, "neighbours": {"Pt1": "6 Zn at 2.63 Å, 2 Ga at 2.65 Å and 6 Pt at 3.10 Å", "Pt2": "3 Ga at 2.63 Å, 5 Zn (1 at 2.65, 1 at 2.66 and 3 at 2.70 Å) and 6 Pt (3 at 2.99 and 3 at 3.10 Å)", "Zn": "8 Pt at 2.63 to 2.70 Å, 3 Zn at 2.99 Å and 3 Ga at 3.10 Å", "Ga": "8 Pt (6 at 2.63 and 2 at 2.65 Å) and 6 Zn at 3.10 Å"}, "lowest_mixture_of_other_formulas": [{"formula": "PtZn", "space_group": "P4/mmm", "share_of_atoms": 0.667, "formation_energy_eV_per_atom": -0.632, "structure_is_from": "the Materials Project"}, {"formula": "PtGa", "space_group": "P6_3/mmc", "share_of_atoms": 0.333, "formation_energy_eV_per_atom": -0.708, "structure_is_from": "Alexandria"}], "energy_above_that_mixture_meV_per_atom": 86}, "notes_on_the_results": {"notes": ["Another structure of this formula, one from Alexandria in space group Cmmm, lies 56 meV per atom below the crystal. That structure has a formation energy of −0.628 eV per atom and 14.3 Å³ per atom, and is listed with 12 atoms in its primitive cell. On its own mesh of k-points, that structure's gap is zero in r²SCAN.", "No lower state came from starting with parallel spins."]}, "run_times": {"relaxation_and_ground_state": ["The learned potential PET-MAD, first guess at the structure, which DFT may not use (6 atoms): 17 s on 4 vCPUs (AMD EPYC).", "Our DFT code, r²SCAN single point, 5 runs (6 atoms): from 7 s (448 k-points, light settings) to 21 s (1,152 k-points) on 4 vCPUs (Intel Xeon), summing to 61 s.", "Our DFT code, r²SCAN relaxation (6 atoms, 525 k-points, 6 steps): 19 s on 4 vCPUs (Intel Xeon).", "Our DFT code, r²SCAN relaxation (6 atoms, 1,152 k-points, 4 steps): 9 s on 16 vCPUs (Intel Xeon).", "Our DFT code, r²SCAN single point with band energies (6 atoms, 486 k-points, bands at 250 k-points): 21 s on 4 vCPUs (Intel Xeon).", "Our DFT code, r²SCAN single point with density of states (6 atoms, 288 k-points, 2,304-point k-mesh for the density of states): 13 s on 4 vCPUs (Intel Xeon).", "Our DFT code, r²SCAN+SOC single point with density of states (6 atoms, 288 k-points, 2,304-point k-mesh for the density of states): 16 s on 16 vCPUs (AMD EPYC).", "Together these used 15 vCPU-minutes."]}}